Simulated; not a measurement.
{"formula": "RbLiThS3", "space_group": "Cmcm", "property": "barrier to an ion's migration", "of": {"ion": "Li", "charge": 1, "mechanism": "interstitial", "path": "the easiest"}, "method": {"name": "HSE06 in a supercell, on paths from nudged elastic bands in the learned potential PET-MAD", "program": "The DFT code, with UPET 0.3.1 and ASE 3.30 for the paths", "known_error": "In our tests on 21 barriers of charged defects in insulators, nearly all of them vacancies, HSE06 missed the measured one by 0.16 eV on average and was too low in 17, where r²SCAN missed by 0.13 eV."}, "notes": ["The barrier is the least energy, above the lowest form of one isolated interstitial, at which the hops that were found join into an endless path. The energy to make the interstitial, its binding to other defects, and zero-point motion are left out.", "The supercell has 60 atoms and repeats every 10.8 Å, with the crystal's lattice held. The interstitial is made by adding Li⁺, against a uniform background charge, so no polaron goes with it. The lattice is r²SCAN+rVV10's, and HSE06's own could give another barrier. Nothing is added to HSE06 for the dispersion forces that the ground state's method has. The potential has no notion of charge, so its own energies may be those of another charge.", "The potential's own figures, the hops' lengths and the size corrections come from structures that the learned potential PET-MAD relaxed and DFT didn't. The potential was trained on r²SCAN, and has no notion of charge.", "Each energy has its own size correction, for the strain between the defect and its periodic copies, which the potential finds in a cell of 240 atoms.", "HSE06 samples the supercell's whole zone with one special k-point.", "The search follows a limited number of forms and hops, and can miss a lower path.", "Fixed settings of the search for hops, unless a run says otherwise: BFGS relaxes the defect's forms to 0.015 eV/Å or for 150 steps, whichever comes first. Each hop is first relaxed halfway along, in up to 5 of the roomiest ways past the atoms in between. Only hops that may bear on a barrier, and a few more, get a band, by one of those ways. Another way gets one only if its middle lies below that band's top, so a lower way can be missed. A band starts with 5 to 9 images between its ends, and has springs of 1 eV/Å² and the improved tangent. FIRE moves it to 0.3 eV/Å or for 25 steps, and then, with its top image climbing and looser limits for the others, to 0.04 eV/Å or for 80 steps. A band that passes a resting place is split there. A top image that hasn't settled is then moved on its own, by BFGS. A hop is given up if its ends relax to other places, if over 0.12 eV/Å is left on its top image, or if an atom jumps over 2.2 Å between images. In a larger cell BFGS relaxes each form and saddle to 0.01 eV/Å or for 110 steps, with a saddle kept from moving along its unstable mode, or along its band if none is found. It counts as lost there if its fastest atom's distance to one of its 4 nearest neighbours changes by over 0.3 Å. Any band still running 120 minutes into the search is stopped, and so is any relaxation at 180 minutes.", "Fixed settings of the denser bands in PET-MAD: up to 12 hops that still have no saddle, and may decide the easiest path or the barrier that was asked for, get such bands from two starts, and keep the lower. Those have 7 to 35 images between their ends, whatever number the run has set, and springs of 5 eV/Å². FIRE moves them whole for up to 250 steps, and only then do their top images climb, by BFGS. They are given up 220 minutes into the search, and in this potential the search's other two limits on time are 180 minutes longer than usual.", "Fixed settings of DFT's correction of a hop: it takes up to 10 quasi-Newton steps, which start from the potential's force constants and move no atom over 0.2 Å. They end once the next is predicted to change the energy by under 0.02 eV, or 0.06 after the last that is allowed, and that change is added. A saddle whose first forces reach 0.15 eV/Å (rms) is also tested by a step off it, if any step is left. HSE06 takes its own such steps after the semilocal functional's, from that one's geometry and force constants wherever it has settled the cell.", "The values leave out spin–orbit coupling.", "The remaining notes are on the crystal's structure and ground state.", "The gap in r²SCAN+rVV10 is typically 20 to 30% too narrow, by our tests."], "caution": "Some of these results are doubtful; see the notes after them.", "values": {"barrier_eV": 0.29, "path_crosses_the_crystal": "along a", "hops_calculated_in_DFT": [{"between": "two like interstitial sites", "length_Å": 2.29, "saddle_above_the_lowest_form_eV": 0.29}], "neighbours_of_the_moving_ion": {"at_the_limiting_saddle": "2 S at 2.21 Å and 2 Rb at 3.33 Å", "nearest_other_atom_there": "S at 3.62 Å", "nearest_S_there_had_they_not_moved": "2.15 Å"}, "size_correction_in_the_barrier_eV": -0.01, "by_the_learned_potential_alone": {"barrier_eV": 0.34, "energies_along_the_limiting_hop_without_size_correction_eV": [0.0, 0.1, 0.26, 0.34, 0.28, 0.11, 0.01], "limiting_hop_bows_by_Å": 0.0}}, "structure": {"cell": {"a": 4.193, "b": 14.026, "c": 10.802}, "sites": [["Rb", "4c", 0, 0.2603, 0.25], ["Li", "4c", 0, 0.5389, 0.25], ["Th", "4a", 0, 0, 0], ["S", "4c", 0, 0.9479, 0.25], ["S", "8f", 0, 0.3765, 0.5569]], "relaxed_in": "r²SCAN+rVV10", "starting_structure": "a calculated one from the Open Quantum Materials Database"}, "ground_state": {"method": "r²SCAN+rVV10", "program": "dft", "energy_above_hull_meV_per_atom": 0, "magnetic_order": "none"}, "notes_on_the_results": {"notes": ["As the potential relaxes it, without DFT, the interstitial is at (0.00, 0.22, 0.00), with 3 S at 2.31 to 2.42 Å, 3 Rb at 3.17 to 3.63 Å and 1 Th at 3.28 Å.", "For comparison, r²SCAN+rVV10 by the DFT code puts the limiting saddle 0.31 eV above the same form of the interstitial, with the same correction for the cell's size, where HSE06 has 0.29. r²SCAN+rVV10's forces were already small for the interstitial and the saddle, which it left as the potential had relaxed them.", "On the interstitial as the potential had relaxed it, HSE06 found forces of 0.12 eV/Å (rms), and took 1 step, which moved atoms by up to 0.07 Å. On the saddle as the potential had relaxed it, HSE06 found forces of 0.12 eV/Å (rms), and took 1 step, which moved atoms by up to 0.06 Å.", "Of 12 candidate hops, the potential has a finished band for 10. With no correction for the cell's size, it has the limiting hop's top at 0.34 eV. The lowest hops that this calculation left to the potential are one of 5.48 Å along c, with its top at 1.08 eV; one in which 2 atoms move together, by 4.98 and 4.21 Å, at 1.32 eV; one in which 2 atoms move together, by 4.21 and 4.21 Å, at 1.43 eV. Those with no finished band include one of 5.87 Å, whose roughly relaxed middle lies at 1.10 eV.", "HSE06's barrier was sought only for the easiest path. In the semilocal functional, the easiest path takes 0.31 eV, and joining hops into one network in all three directions takes 1.32 eV, by a calculation that rests partly on structures which only the potential relaxed.", "To the potential this lattice is squeezed, with a mean pressure of 1.0 GPa, which can shift its own values.", "In the supercell the potential has 0.34 eV for the saddle that limits its own easiest path, and on the same structures, with no atom moved, a second potential, PET-OMat, has 0.31 eV."]}, "run_times": {"this_property": ["HSE06 single point, 5 runs: from 8 s (12 atoms, 12 k-points) to 78 s (61 atoms, 1 k-point, charged cell) on 16 vCPUs (Intel Xeon), summing to 4.9 min.", "r²SCAN+rVV10 single point, 3 runs: from 19 s (12 atoms, 12 k-points) to 60 s (61 atoms, 1 k-point, charged cell) on 4 vCPUs (Intel Xeon), summing to 2.3 min.", "The learned potential PET-MAD, relaxations and nudged elastic bands for an interstitial's hops, then single points of the smaller cell in PET-OMat (61 atoms, at least 10 paths, minima and saddles relaxed again with 241 atoms): 36 min on 16 vCPUs (AMD EPYC).", "The learned potential PET-MAD, finite-difference Hessian to precondition DFT's steps, 2 runs (61 atoms): 41 to 42 s each on 4 vCPUs (AMD EPYC).", "Together these used 11 vCPU-hours."]}}